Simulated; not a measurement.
{"formula": "Na2Ga2Te3", "space_group": "C2/m", "property": "electric field gradients and quadrupole couplings", "method": {"name": "r²SCAN+rVV10", "program": "dft", "known_error": "In our tests on 74 crystals, 83 quadrupole couplings of various elements lay typically 10% from the measured ones, and within 25% four times in five, though small ones can be far off."}, "notes": ["The gradients are for atoms at rest. Vzz is the tensor's principal value of largest size. A coupling is the size of eQVzz/h, for the isotope's tabulated quadrupole moment Q (Stone, IAEA, INDC(NDS)-0833, 2021). A site's number counts its element's sites in the structure's order.", "Spin–orbit coupling is left out, which can move the gradients at and beside Te. In our tests it moved some heavy elements' by next to nothing, and Bi's in Bi₂Se₃ by over half.", "The remaining notes are on the crystal's structure and ground state.", "The gap in r²SCAN+rVV10 is typically 20 to 30% too narrow, by our tests."], "structure": {"cell": {"a": 7.401, "b": 12.826, "c": 8.978, "beta": 105.96}, "sites": [["Na", "2a", 0, 0, 0], ["Na", "2d", 0, 0.5, 0.5], ["Na", "4g", 0, 0.3314, 0], ["Ga", "8j", 0.0464, 0.1664, 0.6395], ["Te", "4i", 0.2513, 0, 0.7585], ["Te", "8j", 0.2478, 0.1672, 0.2435]], "relaxed_in": "r²SCAN+rVV10", "starting_structure": "a calculated one, made by putting other elements into a structure from the Materials Project or the Crystallography Open Database and relaxing it with the learned potential PET-OMat"}, "values": {"sites": {"Na1": {"Vzz_1e21_V_per_m2": -0.47, "asymmetry": 0.08, "isotope": "23Na", "quadrupole_coupling_size_MHz": 1.17, "highest_NQR_line_MHz": 0.587}, "Na2": {"Vzz_1e21_V_per_m2": -0.31, "asymmetry": 0.15, "isotope": "23Na", "quadrupole_coupling_size_MHz": 0.779, "highest_NQR_line_MHz": 0.391}, "Na3": {"Vzz_1e21_V_per_m2": 0.22, "asymmetry": 0.41, "isotope": "23Na", "quadrupole_coupling_size_MHz": 0.544, "highest_NQR_line_MHz": 0.279}, "Ga": {"Vzz_1e21_V_per_m2": -7.64, "asymmetry": 0.0, "Vzz_axis": "towards a neighbouring Ga", "isotope": "69Ga", "quadrupole_coupling_size_MHz": 31.6, "highest_NQR_line_MHz": 15.8}, "Te1": {"Vzz_1e21_V_per_m2": -29.3, "asymmetry": 0.74}, "Te2": {"Vzz_1e21_V_per_m2": -29.1, "asymmetry": 0.76}}}, "ground_state": {"method": "r²SCAN+rVV10", "program": "dft", "energy_above_hull_meV_per_atom": 0, "magnetic_order": "none"}, "notes_on_the_results": {"notes": ["By Löwdin's projections, Ga's p orbital along the axis of Vzz holds 0.76 electrons, and the two across it 0.59 each on average. These counts move charge from anions to cations, so they compare only between sites with like neighbours, and to about 0.03 electron. In our tests an imbalance of under 0.2 electron followed the gradient poorly."]}, "run_times": {"this_property": ["r²SCAN+rVV10 single point with electric field gradients (14 atoms, 100 k-points): 14 s on 16 vCPUs (Intel Xeon).", "r²SCAN+rVV10 single point (14 atoms, 100 k-points): 21 s on 16 vCPUs (Intel Xeon).", "Together these used 9.3 vCPU-minutes."]}}